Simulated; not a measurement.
{"series": "XPS lines: one dangling bond's passivants (at H116, a dangling bond on Si, backed by two Ge and one Si) in a stack of HfO₂/SiO₂ on Si₀.₇₅Ge₀.₂₅(001), by the passivant", "what_changes": "the passivant. The atom with the hole differs too, as each member says", "about": "These values are gathered from the members' own records, and the series may have further members that aren't given here. A pair of members is compared in the methods that have both. The methods disagree on it if two put it in opposite orders, each by more than any stated margin, and it's otherwise too close to tell if one is within that margin. Signs are counted likewise. A percentage is null where the mean size is within the margin. Agreement between methods doesn't show that they're right.", "quantities": [{"quantity": "the change that the defect makes in an atom's O 1s binding energy, in eV, with the defect in charge 0", "methods_and_checks": ["XPS binding energies by ΔSCF in VASP 6.6.1, with plane waves to 420 eV and PAW potentials, in the screened hybrid HSE06, the meta-GGA r²SCAN and the GGA PBEsol, each self-consistent. A binding energy is the total energy with one core electron taken from one atom, less the ground state's, with the atoms held. The valence electrons relax about the hole. The hole is spherical and has no spin, and the other core electrons are frozen, so there are no multiplets, spin–orbit splittings, satellites or widths. The structures were relaxed beforehand in our DFT code's HSE06. The runs have the one k-point (¼, ¼, ¼). The electron leaves the cell, and the hole's periodic images are removed by this study's own solution of Komsa and Pasquarello's model, with the layers' calculated optical permittivities. That leaves a lone hole at its nearest interface, with the thick layer on each side going on for ever, and with any layer of under 8.5 Å between them as it is. No layer has free carriers. The defect has the lowest form that a search found near its site, from starts that were built by rule or proposed by learned potentials. It's named as it was built, and its bonds show what it became. Only a few of the added and near atoms have a hole. Most near ones were picked for a bond to an added atom or for the largest change of their potential in our DFT code, so they aren't typical. Each charge has the spin that a search for lower electronic states found in our DFT code, and keeps it with the hole. Of the charges that stayed at the defect, those given are up to three that HSE06 has lowest as the Fermi level crosses the gap of Si₀.₇₅Ge₀.₂₅, with the one at its top, and the neutral one of a bare O vacancy. None under −4 was tried, and those over +4 only for some impurities and added protons. The defect's own images are removed by that model too, with static permittivities, and its cell is lined up with the clean stack at the far atoms. Each binding energy is calculated as a difference from the same line in a gas, and put on an absolute scale by the measured O 1s at 539.9 eV in H₂O (as given in Huang, J. Chem. Theory Comput., 20, 7990, 2024). A shift uses no measured value. The valence edge of Si₀.₇₅Ge₀.₂₅ is its bulk's, at the layer's middle in the clean stack, in each functional's own bands, and a crystal's includes spin–orbit coupling. Its distance from this cell's last filled level is our DFT code's, with r²SCAN's for PBEsol. A measurement from the Fermi level is higher by that level's height over the edge. Against measurements, this study's HSE06 values (r²SCAN's at metals) were off on average by 0.32 eV (28.4%) in 55 shifts of atoms at interfaces or defects (with the right sign in 50 of the 51 of 0.3 eV or more), 0.33 eV (12.1%) in 16 shifts between layers (with the right sign in 16 of the 16 of 0.3 eV or more) and 0.42 eV (42% of a typical shift of 1 eV) in 38 lines counted from another element's or from a metal's Fermi level. Our marks are 25% with nine right signs in ten for each of the first two groups, and 0.5 eV for the third. By those, the first misses. Without GeO₂'s values, whose miss led us to change Ge's PAW file, the first group was 0.29 eV (26.6%) off, and the first misses. 49 more measured values have no calculated one. A measured peak's assignment to a bonding is itself often inferred, and some were measured on another shell, as Ga's and Ge's 3d. Of the shifts in the first two groups, O's 12 were 0.50 eV (32.1%) off. As a test of the frozen core, HSE06's shifts between gas molecules were set against all-electron ΔSCF in PySCF: O 1s was, on average over 15 shifts, 0.02 eV (1%) off. Each value is one atom's, in one small model, and atoms of one bonding differ by a few tenths of an eV in a glass. The core is frozen but for the hole."], "members": [{"member": "a dangling bond on Si, backed by two Ge and one Si, with Cl (built at H116), 0.1 Å into the Si₀.₇₅Ge₀.₂₅ from interface 4: O115, 4.1 Å from the defect's centre, with bonds to two Si", "HSE06": 0.1, "r²SCAN": 0.09, "PBEsol": 0.08}, {"member": "a dangling bond on Si, backed by two Ge and one Si, with F (built at H116), at interface 4: O276, 3.2 Å from the defect's centre, with bonds to two Si", "HSE06": -0.06, "r²SCAN": -0.04, "PBEsol": -0.05}, {"member": "a dangling bond on Si, backed by two Ge and one Si, with OH (built at H116), 0.3 Å into the amorphous SiO₂ from interface 4: O276, 3.0 Å from the defect's centre, with bonds to two Si", "HSE06": -0.17, "r²SCAN": -0.16, "PBEsol": -0.17}, {"member": "a dangling bond on Si, backed by two Ge and one Si, with P in place of the Si (built at H116 and Si6), 0.5 Å into the Si₀.₇₅Ge₀.₂₅ from interface 4: O161, 3.5 Å from the defect's centre, with bonds to two Si", "HSE06": -0.14, "r²SCAN": -0.15, "PBEsol": -0.13}, {"member": "a dangling bond on Si, backed by two Ge and one Si, with Sb in place of the Si (built at H116 and Si6), 0.2 Å into the Si₀.₇₅Ge₀.₂₅ from interface 4: O276, 3.3 Å from the defect's centre, with bonds to two Si", "HSE06": -0.15, "r²SCAN": -0.14, "PBEsol": -0.14}], "agreement": {"margin": 0.1, "all methods": {"on_each_member's_sign": {"agree": 3, "disagree": 0, "too_close_to_tell": 2}, "on_each_pair's_order": {"agree": 5, "disagree": 0, "too_close_to_tell": 5}}, "r²SCAN against HSE06": {"on_each_member's_sign": {"agree": 3, "disagree": 0, "too_close_to_tell": 2}, "on_each_pair's_order": {"agree": 5, "disagree": 0, "too_close_to_tell": 5}, "mean_difference": 0.004, "mean_absolute_difference_as_percent_of_the_mean_size": 9.7, "mean_absolute_difference_in_changes_between_members_as_percent_of_their_mean_size": 12.7}, "PBEsol against HSE06": {"on_each_member's_sign": {"agree": 3, "disagree": 0, "too_close_to_tell": 2}, "on_each_pair's_order": {"agree": 5, "disagree": 0, "too_close_to_tell": 5}, "mean_difference": 0.002, "mean_absolute_difference_as_percent_of_the_mean_size": 8.1, "mean_absolute_difference_in_changes_between_members_as_percent_of_their_mean_size": 11.1}}}, {"quantity": "the change that the defect makes in an atom's Si 2p binding energy, in eV, with the defect in charge 0", "methods_and_checks": ["XPS binding energies by ΔSCF in VASP 6.6.1, with plane waves to 420 eV and PAW potentials, in the screened hybrid HSE06, the meta-GGA r²SCAN and the GGA PBEsol, each self-consistent. A binding energy is the total energy with one core electron taken from one atom, less the ground state's, with the atoms held. The valence electrons relax about the hole. The hole is spherical and has no spin, and the other core electrons are frozen, so there are no multiplets, spin–orbit splittings, satellites or widths. The structures were relaxed beforehand in our DFT code's HSE06. The runs have the one k-point (¼, ¼, ¼). The electron leaves the cell, and the hole's periodic images are removed by this study's own solution of Komsa and Pasquarello's model, with the layers' calculated optical permittivities. That leaves a lone hole at its nearest interface, with the thick layer on each side going on for ever, and with any layer of under 8.5 Å between them as it is. No layer has free carriers. The defect has the lowest form that a search found near its site, from starts that were built by rule or proposed by learned potentials. It's named as it was built, and its bonds show what it became. Only a few of the added and near atoms have a hole. Most near ones were picked for a bond to an added atom or for the largest change of their potential in our DFT code, so they aren't typical. Each charge has the spin that a search for lower electronic states found in our DFT code, and keeps it with the hole. Of the charges that stayed at the defect, those given are up to three that HSE06 has lowest as the Fermi level crosses the gap of Si₀.₇₅Ge₀.₂₅, with the one at its top, and the neutral one of a bare O vacancy. None under −4 was tried, and those over +4 only for some impurities and added protons. The defect's own images are removed by that model too, with static permittivities, and its cell is lined up with the clean stack at the far atoms. Each binding energy is calculated as a difference from the same line in a gas, and put on an absolute scale by the measured Si 2p at 107.3 eV in SiH₄ (as given in Ozaki, arXiv:1607.05544, 2016). A shift uses no measured value. The valence edge of Si₀.₇₅Ge₀.₂₅ is its bulk's, at the layer's middle in the clean stack, in each functional's own bands, and a crystal's includes spin–orbit coupling. Its distance from this cell's last filled level is our DFT code's, with r²SCAN's for PBEsol. A measurement from the Fermi level is higher by that level's height over the edge. Against measurements, this study's HSE06 values (r²SCAN's at metals) were off on average by 0.32 eV (28.4%) in 55 shifts of atoms at interfaces or defects (with the right sign in 50 of the 51 of 0.3 eV or more), 0.33 eV (12.1%) in 16 shifts between layers (with the right sign in 16 of the 16 of 0.3 eV or more) and 0.42 eV (42% of a typical shift of 1 eV) in 38 lines counted from another element's or from a metal's Fermi level. Our marks are 25% with nine right signs in ten for each of the first two groups, and 0.5 eV for the third. By those, the first misses. Without GeO₂'s values, whose miss led us to change Ge's PAW file, the first group was 0.29 eV (26.6%) off, and the first misses. 49 more measured values have no calculated one. A measured peak's assignment to a bonding is itself often inferred, and some were measured on another shell, as Ga's and Ge's 3d. Of the shifts in the first two groups, Si's 36 were 0.20 eV (10.8%) off. As a test of the frozen core, HSE06's shifts between gas molecules were set against all-electron ΔSCF in PySCF: Si 2p was, on average over 5 shifts, 0.26 eV (12%) too large. Each value is one atom's, in one small model, and atoms of one bonding differ by a few tenths of an eV in a glass. The core is frozen but for the hole."], "members": [{"member": "a dangling bond on Si, backed by two Ge and one Si, with Cl (built at H116), 0.1 Å into the Si₀.₇₅Ge₀.₂₅ from interface 4: Si6, bonded to the added Cl, with bonds to two Ge, one Cl and one Si", "HSE06": 0.76, "r²SCAN": 0.74, "PBEsol": 0.72}, {"member": "a dangling bond on Si, backed by two Ge and one Si, with F (built at H116), at interface 4: Si6, bonded to the added F, with bonds to two Ge, one F and one Si", "HSE06": 1.07, "r²SCAN": 1.06, "PBEsol": 0.99}, {"member": "a dangling bond on Si, backed by two Ge and one Si, with OH (built at H116), 0.3 Å into the amorphous SiO₂ from interface 4: Si6, bonded to the added O, with bonds to two Ge, one O and one Si", "HSE06": 0.79, "r²SCAN": 0.79, "PBEsol": 0.74}, {"member": "a dangling bond on Si, backed by two Ge and one Si, with P in place of the Si (built at H116 and Si6), 0.5 Å into the Si₀.₇₅Ge₀.₂₅ from interface 4: Si5, bonded to the added P, with bonds to two Si, one O and one P", "HSE06": 0.17, "r²SCAN": 0.17, "PBEsol": 0.14}, {"member": "a dangling bond on Si, backed by two Ge and one Si, with Sb in place of the Si (built at H116 and Si6), 0.2 Å into the Si₀.₇₅Ge₀.₂₅ from interface 4: Si5, bonded to the added Sb, with bonds to two Si, one O and one Sb", "HSE06": -0.01, "r²SCAN": -0.01, "PBEsol": -0.01}], "agreement": {"margin": 0.1, "all methods": {"on_each_member's_sign": {"agree": 4, "disagree": 0, "too_close_to_tell": 1}, "on_each_pair's_order": {"agree": 9, "disagree": 0, "too_close_to_tell": 1}}, "r²SCAN against HSE06": {"on_each_member's_sign": {"agree": 4, "disagree": 0, "too_close_to_tell": 1}, "on_each_pair's_order": {"agree": 9, "disagree": 0, "too_close_to_tell": 1}, "mean_difference": -0.006, "mean_absolute_difference_as_percent_of_the_mean_size": 1.1, "mean_absolute_difference_in_changes_between_members_as_percent_of_their_mean_size": 1.8}, "PBEsol against HSE06": {"on_each_member's_sign": {"agree": 4, "disagree": 0, "too_close_to_tell": 1}, "on_each_pair's_order": {"agree": 9, "disagree": 0, "too_close_to_tell": 1}, "mean_difference": -0.04, "mean_absolute_difference_as_percent_of_the_mean_size": 7.1, "mean_absolute_difference_in_changes_between_members_as_percent_of_their_mean_size": 6.5}}}, {"quantity": "the change that the defect makes in an atom's Ge 2p binding energy, in eV, with the defect in charge 0", "methods_and_checks": ["XPS binding energies by ΔSCF in VASP 6.6.1, with plane waves to 420 eV and PAW potentials, in the screened hybrid HSE06, the meta-GGA r²SCAN and the GGA PBEsol, each self-consistent. A binding energy is the total energy with one core electron taken from one atom, less the ground state's, with the atoms held. The valence electrons relax about the hole. The hole is spherical and has no spin, and the other core electrons are frozen, so there are no multiplets, spin–orbit splittings, satellites or widths. The structures were relaxed beforehand in our DFT code's HSE06. The runs have the one k-point (¼, ¼, ¼). The electron leaves the cell, and the hole's periodic images are removed by this study's own solution of Komsa and Pasquarello's model, with the layers' calculated optical permittivities. That leaves a lone hole at its nearest interface, with the thick layer on each side going on for ever, and with any layer of under 8.5 Å between them as it is. No layer has free carriers. The defect has the lowest form that a search found near its site, from starts that were built by rule or proposed by learned potentials. It's named as it was built, and its bonds show what it became. Only a few of the added and near atoms have a hole. Most near ones were picked for a bond to an added atom or for the largest change of their potential in our DFT code, so they aren't typical. Each charge has the spin that a search for lower electronic states found in our DFT code, and keeps it with the hole. Of the charges that stayed at the defect, those given are up to three that HSE06 has lowest as the Fermi level crosses the gap of Si₀.₇₅Ge₀.₂₅, with the one at its top, and the neutral one of a bare O vacancy. None under −4 was tried, and those over +4 only for some impurities and added protons. The defect's own images are removed by that model too, with static permittivities, and its cell is lined up with the clean stack at the far atoms. Each binding energy is calculated as a difference from the same line in a gas. A shift uses no measured value. The valence edge of Si₀.₇₅Ge₀.₂₅ is its bulk's, at the layer's middle in the clean stack, in each functional's own bands, and a crystal's includes spin–orbit coupling. Its distance from this cell's last filled level is our DFT code's, with r²SCAN's for PBEsol. A measurement from the Fermi level is higher by that level's height over the edge. Against measurements, this study's HSE06 values (r²SCAN's at metals) were off on average by 0.32 eV (28.4%) in 55 shifts of atoms at interfaces or defects (with the right sign in 50 of the 51 of 0.3 eV or more), 0.33 eV (12.1%) in 16 shifts between layers (with the right sign in 16 of the 16 of 0.3 eV or more) and 0.42 eV (42% of a typical shift of 1 eV) in 38 lines counted from another element's or from a metal's Fermi level. Our marks are 25% with nine right signs in ten for each of the first two groups, and 0.5 eV for the third. By those, the first misses. Without GeO₂'s values, whose miss led us to change Ge's PAW file, the first group was 0.29 eV (26.6%) off, and the first misses. 49 more measured values have no calculated one. A measured peak's assignment to a bonding is itself often inferred, and some were measured on another shell, as Ga's and Ge's 3d. Of the shifts in the first two groups, Ge's 5 were 0.70 eV (39%) off, too small. As a test of the frozen core, HSE06's shifts between gas molecules were set against all-electron ΔSCF in PySCF: Ge 2p was, on average over 4 shifts, 0.04 eV (1%) too large. Each value is one atom's, in one small model, and atoms of one bonding differ by a few tenths of an eV in a glass. The core is frozen but for the hole."], "members": [{"member": "a dangling bond on Si, backed by two Ge and one Si, with P in place of the Si (built at H116 and Si6), 0.5 Å into the Si₀.₇₅Ge₀.₂₅ from interface 4: Ge9, bonded to the added P, with bonds to two Si, one Ge and one P", "HSE06": 0.28, "r²SCAN": 0.27, "PBEsol": 0.24}, {"member": "a dangling bond on Si, backed by two Ge and one Si, with Sb in place of the Si (built at H116 and Si6), 0.2 Å into the Si₀.₇₅Ge₀.₂₅ from interface 4: Ge9, bonded to the added Sb, with bonds to two Si, one Ge and one Sb", "HSE06": 0.07, "r²SCAN": 0.06, "PBEsol": 0.06}], "agreement": {"margin": 0.1, "all methods": {"on_each_member's_sign": {"agree": 1, "disagree": 0, "too_close_to_tell": 1}, "on_each_pair's_order": {"agree": 1, "disagree": 0}}, "r²SCAN against HSE06": {"on_each_member's_sign": {"agree": 1, "disagree": 0, "too_close_to_tell": 1}, "on_each_pair's_order": {"agree": 1, "disagree": 0}, "mean_difference": -0.01, "mean_absolute_difference_as_percent_of_the_mean_size": 5.7, "mean_absolute_difference_in_changes_between_members_as_percent_of_their_mean_size": 0.0}, "PBEsol against HSE06": {"on_each_member's_sign": {"agree": 1, "disagree": 0, "too_close_to_tell": 1}, "on_each_pair's_order": {"agree": 1, "disagree": 0}, "mean_difference": -0.025, "mean_absolute_difference_as_percent_of_the_mean_size": 14.3, "mean_absolute_difference_in_changes_between_members_as_percent_of_their_mean_size": 14.3}}}]}